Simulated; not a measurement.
{"formula": "Ni6Zn2B", "space_group": "Fm-3m", "property": "plasma frequency and Fermi velocity", "method": {"name": "r²SCAN", "program": "The DFT code and BoltzTraP2 26.3.1", "known_error": "In our tests on 28 metals, its plasma frequencies missed the measured ones by 13% in the median and were mostly too high, most of all in the magnets Fe and FeSn, at 1.7 and 2.6 times the measured."}, "notes": ["BoltzTraP2 interpolated the bands from 84 irreducible k-points. The sums over the Fermi surface are at 300 K, without spin–orbit coupling. The plasma frequency is Drude's, unscreened. All electrons are taken to have one mean free path λ, which isn't calculated. Correlations that make electrons heavier are left out.", "These are the figures of the magnetic order that is given, and can change much with that order."], "caution": "The crystal's structure or ground state is in some doubt; see the notes after the results.", "values": {"plasma_frequency_eV": 3.06, "rms_fermi_velocity_1e5_m_per_s": 2.07, "resistivity_times_mean_free_path_1e-16_ohm_m2": 13.0, "spin_polarisation_of_current_percent": 1}, "structure": {"cell": {"a": 7.266}, "sites": [["Ni", "24e", 0.2611, 0, 0], ["Zn", "8c", 0.25, 0.25, 0.25], ["B", "4a", 0, 0, 0]], "relaxed_in": "r²SCAN", "starting_structure": "a calculated one from the Alexandria database"}, "ground_state": {"method": "r²SCAN", "program": "dft", "energy_above_hull_meV_per_atom": 34, "magnetic_order": "ferromagnetic", "kind_of_order_is_decided_in_this_method": false}, "notes_on_the_results": {"notes": ["The mean plasma frequency is 2.17 eV for the majority spin and 2.16 eV for the minority spin, which add in squares. In these sums the two spins have 0.15 and 0.74 states per eV and atom, with root-mean-square velocities of 3.61 and 1.60 × 10⁵ m/s. With one relaxation time, the current's spin polarisation is 1%, in favour of the majority spin.", "The remaining notes are on the crystal's structure and ground state.", "The magnetic order is undecided, since the lowest states are too close to rank with confidence. DFT often gives a metal weak moments that the real one lacks, so this one's may not be real."]}, "run_times": {"this_property": ["r²SCAN single point with band energies (9 atoms, 1,024 k-points, bands at 35 k-points, spin-polarised): 20 s on 4 vCPUs (AMD EPYC).", "r²SCAN single point with band energies, 2 runs (9 atoms, 1,024 k-points, spin-polarised): 11 s (bands at 84 k-points) and 17 s (bands at 320 k-points) on 16 vCPUs (AMD EPYC).", "BoltzTraP2, band interpolation and Boltzmann transport, 2 runs (9 atoms): 12 s (22 bands, 35 irreducible k-points) and 12 s (21 bands, 84 irreducible k-points) on 4 vCPUs (AMD EPYC).", "Together these used 10 vCPU-minutes."]}}